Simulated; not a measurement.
{"formula": "K5VO4F2", "space_group": "Amm2", "property": "spin–orbit splittings at the band edges", "method": {"name": "r²SCAN with spin–orbit coupling", "program": "dft", "known_error": "In our tests on 11 semiconductors with no atom heavier than tellurium, r²SCAN's split-off energies were typically 5% under the measured ones (in Carrier and Wei, arXiv:cond-mat/0403409), while its gaps are usually too narrow, and its spin splittings have had only one test against measurement (Sakano et al., arXiv:1205.3005)."}, "notes": ["The bands, and so the gap, were made self-consistent with spin–orbit coupling, with no atom moved.", "Coordinates of k are in the reciprocal axes of the conventional cell.", "The remaining notes are on the crystal's structure and ground state.", "In a chromate or an alkali metal's vanadate, the gap in r²SCAN can be too wide, as four were by 15 to 23% in our tests."], "structure": {"cell": {"a": 7.63, "b": 9.573, "c": 6.181}, "sites": [["K", "2a", 0, 0, 0], ["K", "8f", 0.2623, 0.1866, 0.4843], ["V", "2b", 0.5, 0, 0.9856], ["O", "4c", 0.3167, 0, 0.1476], ["O", "4e", 0.5, 0.1444, 0.8205], ["F", "4d", 0, 0.2163, 0.7451]], "relaxed_in": "r²SCAN", "starting_structure": "a calculated one from the Alexandria database"}, "values": {"r²SCAN_gap_without_the_coupling_eV": 4.53, "r²SCAN_gap_with_the_coupling_eV": 4.53, "valence_top_at": "zone-boundary point k = (0, 0.5, 0.5)", "conduction_bottom_at": "zone-boundary point k = (0.5, 1, 0)", "valence_spin_splitting_meV": 0, "valence_spin_splitting_coefficient_α_eV_Å": "under 0.05", "conduction_spin_splitting_meV": 0, "conduction_spin_splitting_coefficient_α_eV_Å": "under 0.05"}, "ground_state": {"method": "r²SCAN", "program": "dft", "energy_above_hull_meV_per_atom": 33, "magnetic_order": "none"}, "notes_on_the_results": {"notes": ["Without the coupling, the valence edge at the zone-boundary point k = (0, 0.5, 0.5) has three levels within 217 meV. With it, the second pair of levels there lies 94 meV lower than the first, and the third 218 meV lower. The closest fit to one threefold level has a split-off energy of 16 meV. That doesn't count as a value, since unrelated levels can fit so small an energy by chance.", "Without the coupling, the conduction edge isn't a threefold level that lies clear of the other bands, so it gets no split-off energy.", "Spins at the valence edge: the band's two branches lie within 1 meV of each other. Near the zone-boundary point k = (0, 0.5, 0.5) they have no splitting that is linear in k, or one with a coefficient under 0.05 eV Å. The fit gives about 0.006, which is too small to be resolved here.", "Spins at the conduction edge: the band's two branches lie within 1 meV of each other. Near the zone-boundary point k = (0.5, 1, 0) they have no splitting that is linear in k, or one with a coefficient under 0.05 eV Å."]}, "run_times": {"this_property": ["r²SCAN+SOC single point with band energies (12 atoms, 48 k-points, with a search for the band edges over many further k-points): 42 s on 16 vCPUs (Intel Xeon)."]}}